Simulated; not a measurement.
{"formula": "HgZr4S8", "space_group": "R-3m", "property": "band gap", "method": {"name": "HSE06, without phonons or spin–orbit coupling, but for the values that name the coupling", "program": "dft", "known_error": "In our tests on 27 semiconductors to which it gave under 1 eV, HSE06 missed the measured gap by 0.2 eV on average."}, "notes": ["The change that spin–orbit coupling makes to the gap is from HSE06 made self-consistent with it.", "Coordinates of k are in the reciprocal axes of the conventional cell."], "caution": "The crystal's structure or ground state is in some doubt; see the notes after the results.", "values": {"band_gap_eV": 0.37, "gap_type": "direct", "valence_top_at": "zone-boundary point k = (0, 0, 1.5)", "conduction_bottom_at": "zone-boundary point k = (0, 0, 1.5)", "least_direct_gap_eV": 0.37, "band_gap_with_spin_orbit_eV": 0.37, "least_direct_gap_with_spin_orbit_eV": 0.37}, "structure": {"cell": {"a": 7.339, "c": 23.946}, "sites": [["Hg", "3a", 0, 0, 0], ["Zr", "3b", 0, 0, 0.5], ["Zr", "9d", 0.5, 0, 0.5], ["S", "6c", 0, 0, 0.2272], ["S", "18h", 0.1664, 0.8336, 0.1061]], "relaxed_in": "r²SCAN+rVV10", "starting_structure": "a calculated one from the Alexandria database"}, "ground_state": {"method": "r²SCAN+rVV10", "program": "dft", "energy_above_hull_meV_per_atom": 71, "band_gap_eV": 0.14, "band_gap_with_spin_orbit_eV": 0.14, "magnetic_order": "none"}, "notes_on_the_results": {"notes": ["The coupling changes the ground state's gap by at most a third, and on average narrows its direct gaps by under a third of the least one, so the bands are taken not to be inverted by it.", "The remaining notes are on the crystal's structure and ground state.", "The crystal's strongest bonds, judged by their lengths, formed layers before its relaxation, and now form a three-dimensional network."]}, "run_times": {"this_property": ["HSE06 single point with band energies, 6 runs (13 atoms): from 23 s (25 k-points, bands at 3 k-points) to 49 s (50 k-points, bands at 2 k-points) on 16 vCPUs (Intel Xeon), summing to 3.4 min.", "HSE06+SOC single point with band energies, 3 runs (13 atoms, 25 k-points): from 1.7 min (bands at 1 k-point) to 1.9 min (bands at 3 k-points) on 32 vCPUs (Intel Xeon), summing to 5.5 min.", "Together these used 3.8 vCPU-hours."]}}